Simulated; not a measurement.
{"material": "amorphous La₂Si₂O₇", "defect": "La vacancy", "method": "These results are calculated by density functional theory, in the hybrid HSE06 unless a key names another functional. The film is modelled by 6 periodic cells, with no surface, which were chosen from 8 for a low energy, a wide gap and few dangling bonds. First the learned potential PET-MAD-S 1.6 quenched them from the melt at about 70 K/ps, with springs to keep hot anions from pairing. r²SCAN then aged each by keeping whichever of over 100 local disturbances lowered it, and r²SCAN+rVV10 relaxed it to zero stress. Plain r²SCAN then relaxed its atoms once more. Each site is a random La atom of a cell. The film only relaxes about the defect, and isn't melted or annealed with it. The search can move the defect by a bond or more, and to another place at each charge. Our plane-wave PAW DFT code relaxed each charge at fixed volume and spin, first in r²SCAN (500 eV) from distorted starts and from the neighbouring charges' structures, and then in HSE06 (450 eV) from the best of those, at Γ. Spin–orbit coupling and zero-point motion are left out. Charged cells have Kumagai and Oba's correction, and vertical levels that of Gake et al., both in our own code, with the film's dielectric constants from perturbation theory in r²SCAN, at Γ in one to three of its cells.", "known_error": "In our tests, mostly on vacancies, H and main-group guests in oxides and nitrides, a site's thermodynamic level in HSE06 moved by 0.05 eV in VASP at the same structures (root mean square), by 0.2 in a cell four times as large, and by 0.2 with 60% more starts, which moved a mean of six sites by 0.1. Most hardly moved, and a few by 1 eV or more. Those starts moved HSE06's vertical levels by 0.4 eV, and formation energies in both HSE06 and r²SCAN by 0.2, apart from two sites in Si₃N₄. Where we compared them, HSE06's gaps of such cells lay from about 1.5 eV under measured ones (SiO₂ and AlN) to about 1 over (Nb₂O₅), so whether a level near an edge is in a real film's gap isn't settled.", "check_against_measurements": "In HSE06, eleven vertical levels in amorphous oxides were 0.9 eV from measured absorption, photoemission and detrapping energies (root mean square), which misses our bar of 0.6, though an absorption also has the attraction that these leave out. The error in a change was 1.2 eV, against 2.1 for predicting none. HSE06's thermodynamic levels in two silicate glasses failed against redox potentials in melts: under 80% of pairs were in order, and changes were worse than predicting none. A melt compensates each charge and these cells don't, and the errors follow the defect's charge, by about 1 eV for each unit.", "definitions": "A level is the Fermi level at which two relaxed charges are equal in energy, whatever barrier lies between them. A vertical level keeps the atoms of its first charge, and has no attraction between electron and hole. Each method's edges are its own highest filled and lowest empty levels of the same cell with nothing added. They can be tail states, and they and the film's own traps can lie on the miscoordinated atoms that a fast quench leaves. U is the level at which a charge gains an electron less that at which it loses one. It is given only at sites where every carrier is on or beside the defect, so its mean needn't be the difference of the mean levels. A carrier counts as spread if under about half of it lies in a sphere of 15 atoms' volume. So small a cell can't hold a shallow, hydrogen-like state. A state with no unpaired electron is spin-restricted. Each method has its own state of each charge, which is the lowest that it found, except that one with a spread carrier has to be 0.7 eV lower to count, and one with a carrier trapped elsewhere 0.5 eV. Charges that weren't tried can be lower, as the film itself can trap further carriers. A bond is any contact within 0.45 Å of the covalent radii's sum that no third atom bridges at over 80°. Formation energies have the Fermi level at the method's own valence edge, and exchange atoms with double hcp La. They leave out what the glass itself gained, where undoing the defect shows a gain. An atom's spin or share is that in its Voronoi cell.", "charges_tried": ["−1", "−2", "−3"], "site": "4 of 6", "place_angstrom": [5.4, 6.69, 3.81], "bonds_of_the_La_that_was_there_in_r2scan": "O at 2.27, O at 2.34, O at 2.48, O at 2.50, O at 2.61, O at 2.86, O at 3.15 Å", "the_host_cells_atoms_by_number_of_bonds_in_r2scan": {"La": {"7": 9, "8": 11}, "O": {"2": 6, "3": 37, "4": 27}, "Si": {"4": 20}}, "structure_before_relaxing_made_from_the_r2scan_host": {"lattice_angstrom": [[11.594, 0.433, 0.045], [0.423, 11.785, 0.27], [0.039, 0.266, 11.547]], "positions_angstrom": {"La1": [11.69, 1.93, 10.13], "La2": [5.54, 3.78, 9.03], "La3": [1.68, 7.11, 2.46], "La4": [2.42, 5.55, 10.55], "La5": [10.77, 10.12, 4.49], "La6": [8.14, 5.8, 6.64], "La7": [7.86, 1.91, 0.59], "La8": [6.94, 9.87, 1.71], "La9": [2.31, 8.51, 5.87], "La10": [8.22, 9.17, 9.61], "La11": [11.23, 7.42, 8.13], "La12": [4.3, 11.31, -0.35], "La13": [8.88, 5.69, 10.52], "La14": [5.72, 9.76, 6.34], "La15": [11.24, 1.86, 6.17], "La16": [9.52, 6.13, 2.95], "La17": [7.69, 0.69, 6.08], "La18": [2.5, 3.75, 3.77], "La19": [3.79, 1.37, 6.9], "O20": [11.83, 5.57, 4.06], "O21": [1.17, 5.06, 8.59], "O22": [5.04, 6.18, 0.65], "O23": [7.42, 1.89, 9.53], "O24": [5.51, 12.78, 9.32], "O25": [6.96, 2.61, 4.5], "O26": [6.04, 2.8, 6.89], "O27": [5.96, 5.86, 8.06], "O28": [0.39, 9.15, 11.38], "O29": [3.55, 8.46, 3.29], "O30": [6.94, 7.68, 5.48], "O31": [5.33, 1.5, 0.43], "O32": [8.02, 8.3, 3.1], "O33": [1.81, 0.94, 11.66], "O34": [9.4, 1.95, 4.73], "O35": [0.67, 3.67, 10.91], "O36": [2.05, 1.39, 5.09], "O37": [5.17, 3.83, 1.8], "O38": [0.91, 8.43, 4.11], "O39": [6.08, 4.99, 5.26], "O40": [8.93, 7.01, 8.53], "O41": [1.37, 4.0, 6.07], "O42": [10.89, 7.77, 1.8], "O43": [10.59, 5.49, 6.58], "O44": [0.71, 11.15, 8.43], "O45": [10.34, 11.55, 6.72], "O46": [8.82, 4.54, 4.57], "O47": [3.11, 2.29, 1.72], "O48": [8.54, 3.02, 2.39], "O49": [0.53, 2.5, 1.81], "O50": [6.31, 8.57, 8.31], "O51": [4.29, 7.69, 7.0], "O52": [1.46, 4.9, 1.29], "O53": [5.73, 9.53, 3.85], "O54": [9.49, 2.04, 7.83], "O55": [4.49, 10.74, 1.95], "O56": [4.0, 3.8, 10.99], "O57": [3.32, 5.77, 3.69], "O58": [3.26, 3.56, 8.01], "O59": [9.45, 9.68, 0.51], "O60": [6.91, 4.52, 11.41], "O61": [11.02, 10.83, 2.35], "O62": [8.01, 4.22, 8.55], "O63": [0.96, 11.17, 5.2], "O64": [8.16, 10.04, 5.28], "O65": [7.0, 11.34, 10.95], "O66": [2.44, 0.51, 9.03], "O67": [9.53, 3.19, 10.31], "O68": [7.12, 7.39, 10.9], "O69": [3.52, 10.73, 4.56], "O70": [10.12, 7.74, 10.82], "O71": [5.87, 11.94, 6.24], "O72": [5.31, 8.88, 0.04], "O73": [7.66, 11.35, 8.43], "O74": [1.63, 0.33, 2.7], "O75": [1.45, 7.59, 9.46], "O76": [4.32, 2.97, 4.97], "O77": [2.56, 7.76, 11.76], "O78": [3.18, 10.48, 7.41], "O79": [0.26, 9.03, 6.87], "O80": [9.88, 0.77, 11.46], "O81": [1.09, 6.57, 6.18], "O82": [2.54, 9.91, 10.04], "O83": [10.27, 9.83, 8.85], "O84": [8.49, 11.58, 1.96], "O85": [7.05, 5.7, 2.22], "O86": [4.61, 7.21, 9.77], "O87": [10.37, 4.9, 1.03], "O88": [0.79, 2.45, 7.99], "O89": [9.53, 7.72, 5.08], "Si90": [0.27, 3.86, 0.87], "Si91": [10.62, 8.49, 0.39], "Si92": [7.01, 12.23, 9.6], "Si93": [9.93, 11.14, 1.26], "Si94": [1.67, 3.8, 7.73], "Si95": [8.14, 8.49, 4.73], "Si96": [11.13, 10.62, 7.77], "Si97": [1.75, 8.6, 10.66], "Si98": [2.35, 10.9, 8.71], "Si99": [4.25, 9.9, 3.3], "Si100": [8.48, 3.08, 3.99], "Si101": [5.8, 3.42, 5.39], "Si102": [5.27, 7.3, 8.23], "Si103": [6.13, 5.0, 1.11], "Si104": [5.52, 7.63, 11.11], "Si105": [1.83, 0.02, 4.26], "Si106": [8.7, 2.83, 8.96], "Si107": [11.91, 5.7, 5.68], "Si108": [1.73, 1.4, 1.53], "Si109": [4.41, 2.76, 0.8]}}, "gap_in_hse06_ev": 5.71, "gap_in_r2scan_ev": 4.49, "levels": [{"charges": "−1/−2", "above_valence_edge_in_hse06_ev": 3.25, "below_conduction_edge_in_hse06_ev": 2.46, "above_valence_edge_in_r2scan_ev": 2.3}, {"charges": "−2/−3", "above_valence_edge_in_hse06_ev": 1.92, "below_conduction_edge_in_hse06_ev": 3.8, "above_valence_edge_in_r2scan_ev": 1.04}, {"charges": "−1/−3", "above_valence_edge_in_hse06_ev": 2.58, "below_conduction_edge_in_hse06_ev": 3.13, "above_valence_edge_in_r2scan_ev": 1.67}], "vertical_levels": [{"from_charge": "−2", "to_charge": "−3", "above_valence_edge_in_hse06_ev": 4.62, "below_conduction_edge_in_hse06_ev": 1.09}, {"from_charge": "−3", "to_charge": "−2", "above_valence_edge_in_hse06_ev": 0.27, "below_conduction_edge_in_hse06_ev": 5.45}], "u_by_charge_in_hse06_ev": {"−2": -1.34}, "gained_by_the_glass_itself_in_r2scan_ev": 0.05, "states_in_hse06": [{"charge": "−1", "unpaired_electrons": 0, "carriers": "on or beside the defect", "lowest_of_the_charges_tried_at_fermi_levels": "below 2.58 eV", "formation_energy_in_r2scan_ev": 10.42, "correction_included_in_hse06_ev": 0.39, "La_atoms_that_moved_over_1.2_angstrom_and_may_have_moved_the_defect": 1, "new_bonds_between_anions": ["O38–O57 at 1.46 Å"], "other_minima": [{"uncorrected_energy_over_this_in_hse06_ev": 0.59, "unpaired_electrons": 0}], "unpaired_electrons_tried_in_either_method": [0, 2], "starts": {"HSE06": 2, "r²SCAN": 30}, "largest_force_ev_per_angstrom": 0.043, "relaxed_positions_of_atoms_that_moved_over_0.15_angstrom": {"La1": [11.78, 2.09, 10.03], "La2": [5.66, 3.75, 8.91], "La3": [1.73, 6.8, 2.51], "La4": [2.52, 5.68, 10.45], "La5": [11.52, 9.58, 4.52], "La7": [7.89, 2.02, 0.74], "La8": [6.7, 9.85, 1.96], "La9": [5.62, 6.43, 3.94], "La11": [11.46, 7.47, 7.85], "La14": [5.09, 9.5, 6.2], "La15": [11.17, 1.73, 6.29], "La16": [9.43, 5.99, 2.78], "La17": [7.52, 0.32, 5.84], "La18": [2.57, 3.46, 3.86], "La19": [3.81, 1.2, 7.04], "O20": [11.81, 5.2, 3.78], "O21": [1.48, 5.28, 8.35], "O22": [5.06, 6.07, 0.52], "O26": [6.09, 2.51, 6.9], "O27": [6.22, 5.91, 8.26], "O28": [0.23, 9.19, 11.6], "O29": [2.21, 9.06, 3.07], "O31": [5.11, 1.3, 0.35], "O32": [7.7, 8.04, 3.11], "O34": [9.33, 2.18, 5.07], "O35": [0.6, 3.87, 10.61], "O36": [2.02, 1.4, 5.3], "O37": [5.35, 3.61, 1.57], "O38": [3.25, 5.78, 4.14], "O39": [6.06, 4.83, 5.54], "O40": [9.25, 6.97, 8.54], "O41": [1.54, 4.31, 5.92], "O42": [10.96, 7.9, 2.15], "O43": [10.71, 5.63, 6.34], "O46": [8.63, 4.72, 4.57], "O47": [3.03, 2.49, 1.53], "O48": [8.74, 3.11, 2.55], "O49": [0.42, 2.52, 1.42], "O51": [4.36, 7.48, 7.08], "O52": [1.4, 4.98, 1.03], "O53": [4.82, 8.77, 3.74], "O54": [9.91, 1.92, 8.35], "O55": [4.32, 10.6, 2.0], "O56": [4.08, 3.79, 10.81], "O57": [3.71, 5.36, 2.82], "O58": [3.41, 3.57, 7.81], "O59": [9.35, 9.77, 0.96], "O60": [6.98, 4.52, 11.25], "O61": [10.53, 10.9, 3.01], "O62": [8.18, 4.05, 8.44], "O63": [0.84, 11.29, 5.07], "O64": [7.53, 10.07, 4.84], "O65": [6.99, 11.18, 10.88], "O67": [9.49, 3.23, 10.53], "O70": [9.79, 7.84, 11.31], "O71": [5.75, 11.66, 6.36], "O72": [5.33, 8.8, 0.19], "O73": [7.8, 11.45, 8.42], "O74": [1.69, 0.82, 2.85], "O75": [1.13, 7.51, 9.71], "O76": [4.37, 2.8, 4.97], "O78": [3.27, 10.55, 7.55], "O80": [9.77, 0.84, 11.97], "O81": [0.79, 6.87, 5.13], "O82": [2.33, 9.85, 10.07], "O84": [8.12, 11.69, 2.13], "O85": [7.06, 5.55, 2.1], "O87": [10.35, 4.98, 0.89], "O88": [0.92, 2.64, 7.86], "O89": [9.53, 8.15, 5.03], "Si90": [0.23, 3.95, 0.61], "Si91": [10.49, 8.59, 0.75], "Si93": [9.66, 11.23, 1.73], "Si94": [1.85, 3.95, 7.54], "Si95": [8.02, 8.53, 4.66], "Si97": [1.53, 8.6, 10.82], "Si99": [3.64, 9.78, 3.21], "Si100": [8.47, 3.17, 4.12], "Si101": [5.83, 3.25, 5.47], "Si103": [6.15, 4.91, 0.95], "Si106": [8.81, 2.74, 9.15], "Si107": [11.93, 5.76, 5.3], "Si108": [1.7, 1.51, 1.42], "Si109": [4.39, 2.7, 0.61]}}, {"charge": "−2", "unpaired_electrons": 1, "carriers": "on or beside the defect", "formation_energy_in_r2scan_ev": 12.72, "correction_included_in_hse06_ev": 1.02, "La_atoms_that_moved_over_1.2_angstrom_and_may_have_moved_the_defect": 1, "atoms_with_most_spin": [{"atom": "O38", "spin": 0.82, "from_where_the_vacancy_was_made_angstrom": 3.5, "bonds": "La at 2.42, La at 2.49, La at 2.74 Å"}, {"atom": "O29", "spin": 0.16, "from_where_the_vacancy_was_made_angstrom": 4.1, "bonds": "Si at 1.59, La at 2.39 Å"}], "other_minima": [{"uncorrected_energy_over_this_in_hse06_ev": 0.52, "unpaired_electrons": 1}, {"uncorrected_energy_over_this_in_hse06_ev": 1.14, "unpaired_electrons": 1}], "unpaired_electrons_tried_in_either_method": [1], "starts": {"HSE06": 3, "r²SCAN": 20}, "largest_force_ev_per_angstrom": 0.039, "relaxed_positions_of_atoms_that_moved_over_0.15_angstrom": {"La3": [1.93, 7.01, 2.25], "La4": [2.47, 5.56, 10.33], "La5": [11.59, 9.41, 4.6], "La8": [6.91, 9.72, 1.85], "La9": [4.59, 6.64, 4.86], "La11": [11.29, 7.41, 7.85], "La14": [5.21, 9.7, 6.18], "La15": [11.16, 1.72, 6.27], "La16": [9.46, 6.0, 2.81], "La17": [7.55, 0.37, 5.85], "La18": [2.37, 3.48, 3.78], "La19": [3.75, 1.3, 7.05], "O20": [11.66, 5.06, 3.93], "O21": [1.23, 5.17, 8.39], "O26": [5.98, 2.58, 6.91], "O27": [6.15, 5.92, 8.21], "O28": [0.39, 9.05, 11.6], "O29": [2.62, 9.3, 2.43], "O30": [6.82, 7.57, 5.5], "O34": [9.23, 2.15, 5.1], "O35": [0.67, 3.69, 10.71], "O36": [1.99, 1.32, 5.31], "O37": [5.41, 3.8, 1.63], "O38": [2.3, 8.07, 4.39], "O39": [5.94, 4.87, 5.53], "O40": [9.08, 7.01, 8.61], "O41": [1.49, 4.19, 5.98], "O42": [11.06, 7.88, 2.17], "O43": [10.56, 5.3, 6.5], "O46": [8.56, 4.68, 4.53], "O47": [3.19, 2.4, 1.61], "O48": [8.66, 2.94, 2.57], "O49": [0.61, 2.59, 1.62], "O50": [6.25, 8.67, 8.2], "O51": [4.27, 7.43, 7.06], "O52": [1.46, 5.0, 0.99], "O53": [5.01, 8.87, 3.7], "O54": [9.91, 1.94, 8.35], "O55": [4.77, 10.86, 2.06], "O57": [3.23, 5.49, 3.46], "O59": [9.51, 9.77, 0.91], "O60": [6.79, 4.52, 11.04], "O61": [10.7, 10.81, 3.0], "O62": [8.14, 4.05, 8.43], "O64": [7.6, 10.03, 5.1], "O65": [7.03, 11.19, 10.88], "O66": [2.36, 0.47, 9.16], "O67": [9.45, 3.24, 10.54], "O68": [7.06, 7.55, 10.79], "O70": [9.86, 7.79, 11.34], "O71": [5.73, 11.81, 6.29], "O72": [5.19, 8.91, 0.14], "O74": [1.71, 0.72, 2.85], "O75": [1.15, 7.49, 9.57], "O77": [2.62, 7.68, 11.59], "O78": [3.31, 10.63, 7.51], "O80": [9.93, 0.83, 11.98], "O81": [0.56, 6.68, 5.52], "O82": [2.39, 9.81, 9.99], "O84": [8.28, 11.62, 2.13], "O85": [7.55, 5.56, 1.54], "O88": [0.94, 2.49, 7.88], "O89": [9.42, 7.96, 5.36], "Si90": [0.31, 3.91, 0.67], "Si91": [10.59, 8.54, 0.75], "Si93": [9.84, 11.2, 1.74], "Si94": [1.75, 3.87, 7.61], "Si95": [7.99, 8.47, 4.78], "Si99": [3.92, 9.92, 3.09], "Si100": [8.38, 3.13, 4.12], "Si101": [5.71, 3.29, 5.46], "Si103": [6.22, 5.0, 0.86], "Si106": [8.8, 2.77, 9.13], "Si107": [11.76, 5.56, 5.46], "Si109": [4.5, 2.79, 0.68]}}, {"charge": "−3", "unpaired_electrons": 0, "lowest_of_the_charges_tried_at_fermi_levels": "above 2.58 eV", "formation_energy_in_r2scan_ev": 13.76, "correction_included_in_hse06_ev": 1.78, "La_atoms_that_moved_over_1.2_angstrom_and_may_have_moved_the_defect": 3, "other_minima": [{"uncorrected_energy_over_this_in_hse06_ev": 0.59, "unpaired_electrons": 0}], "unpaired_electrons_tried_in_either_method": [0], "starts": {"HSE06": 2, "r²SCAN": 15}, "largest_force_ev_per_angstrom": 0.031, "relaxed_positions_of_atoms_that_moved_over_0.15_angstrom": {"La1": [11.66, 2.09, 10.18], "La2": [5.64, 3.65, 8.85], "La3": [3.57, 7.32, 2.6], "La4": [2.5, 5.68, 10.57], "La5": [11.71, 9.38, 4.21], "La7": [7.93, 2.14, 0.79], "La8": [6.94, 9.93, 2.03], "La9": [3.44, 5.9, 5.98], "La11": [11.39, 7.43, 7.91], "La13": [8.88, 5.84, 10.67], "La14": [5.02, 9.23, 6.04], "La15": [11.05, 1.73, 6.34], "La17": [7.47, 0.26, 5.82], "La18": [2.24, 3.48, 3.62], "La19": [3.81, 1.01, 6.87], "O20": [11.54, 4.98, 4.03], "O21": [1.62, 5.26, 8.29], "O22": [5.23, 6.23, 0.87], "O23": [7.47, 1.81, 9.68], "O25": [6.74, 2.75, 4.39], "O26": [5.95, 2.27, 6.8], "O27": [6.22, 5.95, 8.49], "O28": [0.33, 9.22, 11.59], "O29": [2.48, 9.42, 2.8], "O30": [7.1, 7.79, 5.62], "O31": [5.37, 1.5, 0.25], "O32": [7.84, 8.04, 3.01], "O34": [9.09, 2.23, 5.27], "O35": [0.63, 3.96, 10.64], "O36": [1.78, 1.41, 5.32], "O37": [5.39, 3.75, 1.6], "O38": [3.62, 7.75, 4.88], "O39": [5.74, 4.75, 6.03], "O40": [9.15, 6.99, 8.63], "O42": [10.92, 8.02, 2.19], "O44": [0.73, 11.01, 8.24], "O45": [10.19, 11.52, 6.77], "O46": [8.48, 4.77, 4.61], "O47": [3.16, 2.36, 1.51], "O48": [8.76, 2.94, 2.71], "O49": [0.53, 2.49, 1.38], "O51": [4.24, 7.4, 7.54], "O52": [1.58, 4.88, 1.18], "O53": [5.09, 9.35, 3.43], "O54": [9.9, 1.87, 8.46], "O55": [4.37, 11.26, 1.93], "O56": [4.04, 3.85, 10.84], "O57": [3.25, 5.36, 3.69], "O58": [3.36, 3.42, 7.79], "O59": [9.46, 9.89, 0.81], "O60": [6.74, 4.57, 11.0], "O61": [10.8, 10.91, 2.81], "O62": [8.07, 3.92, 8.29], "O63": [0.78, 11.16, 5.01], "O64": [7.89, 10.12, 4.6], "O65": [6.94, 11.14, 10.85], "O67": [9.39, 3.36, 10.5], "O68": [7.15, 7.68, 11.01], "O69": [3.48, 11.09, 4.53], "O70": [9.91, 7.88, 11.28], "O71": [5.76, 11.42, 6.24], "O72": [5.16, 8.88, 0.54], "O73": [7.82, 11.43, 8.42], "O74": [1.59, 0.79, 2.82], "O75": [1.19, 7.52, 9.72], "O76": [4.15, 2.85, 4.98], "O78": [3.29, 10.43, 7.52], "O79": [0.21, 8.96, 6.58], "O80": [9.96, 0.96, 11.84], "O81": [0.89, 6.56, 5.56], "O82": [2.41, 9.84, 10.07], "O83": [10.4, 9.64, 8.71], "O84": [8.36, 11.82, 2.06], "O85": [7.67, 5.34, 1.53], "O86": [4.69, 7.36, 10.08], "O87": [10.46, 5.0, 0.97], "O88": [0.77, 2.6, 8.02], "O89": [9.64, 7.96, 4.88], "Si90": [0.34, 3.99, 0.68], "Si91": [10.57, 8.64, 0.75], "Si93": [9.87, 11.33, 1.6], "Si95": [8.13, 8.51, 4.58], "Si96": [11.13, 10.5, 7.57], "Si97": [1.62, 8.6, 10.84], "Si99": [3.81, 10.3, 3.09], "Si100": [8.33, 3.21, 4.22], "Si101": [5.62, 3.23, 5.5], "Si102": [5.44, 7.35, 8.59], "Si103": [6.28, 4.94, 0.89], "Si104": [5.6, 7.77, 11.38], "Si105": [1.66, 0.15, 4.32], "Si106": [8.75, 2.74, 9.13], "Si107": [11.78, 5.54, 5.52], "Si108": [1.79, 1.43, 1.38], "Si109": [4.49, 2.77, 0.6]}}]}